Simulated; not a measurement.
{"material": "amorphous Sn₅₀Ge₂₈W₁₇Al₅ oxide", "nominal_atomic_percent": {"Al": 1.59, "Ge": 8.9, "O": 68.2, "Sn": 15.9, "W": 5.41}, "how_its_cells_were_made": "The learned potential PET-MAD-S 1.6 cooled 6 melts of about 100 atoms (starting temperature 3400 to 3800 K) at 75 to 83 K/ps, with its pressure corrected to DFT's, to 45% of their starting temperature, and then to 300 K in a few ps. VASP, in r²SCAN+rVV10 without spin, then relaxed each glass's atoms and volume at 0 K. Springs kept the hot anions from pairing. So fast a quench leaves more disorder than a real glass has, and the composition may really crystallise or unmix.", "cell": "Number 4 of 5. One cell's values scatter about the glass's.", "atoms_in_the_cell": {"Al": 2, "Ge": 8, "O": 67, "Sn": 15, "W": 6}, "structure": {"method": "A learned potential's quench, last relaxed in r²SCAN+rVV10 by our DFT code.", "cubic_cell_side_angstrom": 10.849, "positions_angstrom": {"Al": [[6.93, 1.18, 3.29], [3.17, 9.92, 2.81]], "Ge": [[3.66, 9.08, 10.57], [10.85, 9.65, 3.82], [10.44, 3.09, 5.9], [9.66, 9.91, 9.09], [7.09, 8.73, 2.17], [7.26, 7.71, 10.07], [5.34, 6.43, 6.73], [1.58, 9.83, 8.82]], "O": [[5.4, 3.65, 4.77], [7.73, 0.15, 4.75], [1.55, 7.78, 6.35], [1.94, 2.24, 9.44], [7.79, 2.74, 4.14], [0.35, 1.56, 0.46], [6.6, 3.24, 10.37], [9.3, 4.91, 3.6], [0.25, 3.0, 4.27], [10.51, 0.29, 3.07], [4.88, 9.91, 9.65], [1.73, 9.26, 3.61], [6.15, 10.22, 2.8], [4.41, 7.25, 10.54], [9.58, 1.49, 6.18], [1.85, 3.5, 1.51], [8.89, 8.51, 10.07], [2.46, 10.54, 10.29], [2.85, 9.94, 7.5], [5.38, 1.12, 4.51], [5.89, 2.05, 2.11], [4.84, 4.81, 1.6], [5.3, 7.18, 2.84], [6.5, 5.23, 7.21], [3.06, 5.76, 3.23], [8.54, 9.64, 1.67], [3.78, 2.78, 6.79], [2.37, 8.28, 9.55], [8.43, 1.63, 2.11], [9.12, 3.25, 9.16], [3.84, 4.56, 9.17], [7.1, 2.18, 6.88], [0.3, 0.31, 8.52], [0.11, 8.81, 8.56], [4.09, 2.37, 0.1], [2.25, 5.99, 0.38], [3.96, 9.49, 4.43], [6.06, 10.54, 6.64], [0.93, 5.15, 5.55], [10.12, 6.23, 8.09], [6.8, 8.12, 8.48], [3.0, 0.63, 2.14], [7.42, 8.44, 4.0], [0.67, 2.95, 7.31], [7.62, 6.0, 10.1], [8.53, 10.32, 7.71], [9.17, 0.47, 10.1], [4.16, 5.87, 5.61], [9.15, 4.19, 6.27], [0.14, 9.55, 0.66], [0.55, 5.69, 2.47], [3.06, 3.15, 3.94], [7.02, 5.71, 4.58], [2.77, 0.83, 5.27], [6.39, 8.45, 0.56], [7.33, 4.25, 1.82], [3.44, 8.78, 1.47], [10.2, 8.1, 3.21], [10.01, 3.77, 1.3], [9.82, 7.0, 5.59], [0.48, 4.34, 9.94], [4.3, 7.27, 7.91], [1.78, 5.59, 7.88], [8.17, 7.11, 1.96], [10.31, 6.26, 0.22], [5.74, 8.08, 6.12], [0.19, 9.93, 5.54]], "Sn": [[9.83, 8.03, 1.1], [2.47, 3.62, 8.1], [10.72, 2.1, 9.36], [5.25, 9.16, 7.88], [2.36, 1.48, 0.52], [3.87, 6.68, 1.54], [5.05, 5.45, 3.88], [9.78, 0.31, 1.22], [2.19, 9.68, 5.62], [9.32, 5.17, 9.56], [8.64, 6.81, 3.94], [1.56, 4.48, 3.74], [7.21, 4.0, 5.76], [3.07, 6.38, 9.25], [5.93, 9.61, 4.77]], "W": [[8.69, 3.53, 2.57], [3.97, 2.14, 5.09], [5.49, 3.22, 0.82], [0.36, 6.5, 6.64], [7.99, 0.7, 6.48], [0.81, 4.82, 0.85]]}}, "density": {"method": "The volume that VASP's r²SCAN+rVV10 gave after the learned potential's quench.", "known_error": "It was 4% from the measured density (root mean square) in 45 oxide glasses and dense films.", "g_per_cm3": 5.97}, "thermal_conductivity": {"method": "Calculated by the harmonic theory of Allen and Feldman, in r²SCAN+rVV10 without spin, by our plane-wave PAW DFT code. That relaxed the cell's atoms again at its volume, to 0.003 eV/Å, and found its force constants by perturbation theory, at 500 eV and Γ. They were interpolated to 4×4×4 wavevectors, with the long-ranged forces of the Born charges. A mode's diffusivity sums its couplings to the others by the heat flux, and we gave that sum's delta function a Gaussian's standard deviation of 1.2 meV, which is four spacings of the lower half of the modes. The modes have Bose–Einstein statistics, and the structure is frozen at every temperature. Anharmonicity, the long free paths of sound waves, any electrons' heat and a film's interfaces are left out.", "known_error": "It usually reads low, and it failed its check on films. For about 55 bulk oxide glasses at room temperature, it gave a median 0.8 of the measured value, and 0.65 to 1.1 for eight in ten. About a quarter of those were measured as diffusivities, which we multiplied by our own heat capacities. For 19 oxide and nitride films the median was 0.8 too, but that range was 0.5 to 1.6, and it predicted the changes between one laboratory's films no better than assuming none. In–Zn and In–Ga–Zn oxides read 0.45 to 0.75, and no oxide of Hf or Zr could be checked. Other temperatures are nearly unchecked, and the cold values can be much lower still, as Si₃N₄'s was at 100 K.", "at_300_k_w_per_m_k": 0.657, "along_x_y_and_z_at_300_k_w_per_m_k": [0.661, 0.675, 0.635], "by_temperature_w_per_m_k": {"100 K": 0.364, "150 K": 0.482, "200 K": 0.561, "250 K": 0.616, "300 K": 0.657, "400 K": 0.709, "500 K": 0.739, "600 K": 0.758}}, "dielectric_response": {"method": "Perturbation theory in r²SCAN+rVV10 by our DFT code, on a shifted 2×2×2 mesh, with the ions' part from the harmonic modes at Γ. One soft mode can dominate that part in a cell.", "known_error": "These weren't themselves checked against measurements. In 356 oxide cells both constants were a median 2% above those of a method in VASP, whose static constant erred by about 25% against measured oxides. That one was 1.6 to 1.8 times too high for five of nine films with much La or Zr, and only 0.4 to 0.6 of the four highest measured constants, those of Nb₂O₅, SrTa₂O₆, LaLuO₃ and a bismuth borate.", "electronic_dielectric_constant": 3.86, "static_dielectric_constant": 13.7, "mean_born_charges_e": {"Al": 3.28, "Ge": 3.68, "O": -1.99, "Sn": 4.22, "W": 5.65}}, "notes_on_the_results": {"remarks": ["One melt gave no relaxation. The relaxation stalled."]}, "run_times": ["r²SCAN+rVV10 relaxation, perturbation theory with a field and Allen–Feldman sums in our DFT code (98 atoms): 565 s on 16 vCPUs (AMD EPYC)."]}